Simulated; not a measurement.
{"title": "Hydrogen abstraction by a radical, on α-cristobalite SiO₂(101) with 4.9 single silanols per nm²: first AlEt₃ monomer binds at O–H and loses Et as C₂H₆; and in this step the radical OH takes a hydrogen from the grafted group's Et", "sort": "hydrogen abstraction by a radical", "process": "Steps of this sort occur in a plasma's half-cycle of atomic layer deposition. These molecules and this surface are one of many combinations that were calculated for comparison, and need not be a working process.", "equation": "O–AlEt₂* + OH → O–AlEt(CH₂CH₂)* + H₂O", "notation": "A star marks what is bound to the surface. The atoms before a grafted atom count the surface's hydrogens that its ligands have taken, and it may be bonded to more. Et is ethyl.", "surface": "α-cristobalite SiO₂(101) with 4.9 single silanols per nm², carrying the product of O–H* + AlEt₃ → O–AlEt₂* + C₂H₆. Its Al atom is bonded to one O and one OH of the face's own", "molecules": ["AlEt₃, triethylaluminium", "OH, hydroxyl radical"], "series": [{"series": "on α-cristobalite SiO₂(101) with 4.9 single silanols per nm²: first MEt₃ binds at O–H and loses Et as C₂H₆; and in this step the radical OH takes a hydrogen from the grafted group's Et", "what_changes": "the central atom M", "here": "Al"}, {"series": "on α-cristobalite SiO₂(101) with 4.9 single silanols per nm²: first AlL₃ binds at O–H and loses L as HL; and in this step the radical OH takes a hydrogen from the grafted group's L", "what_changes": "the ligand L", "here": "Et"}, {"series": "on α-cristobalite SiO₂(101) with 4.9 single silanols per nm²: first AlEt₃ monomer binds at O–H and loses Et as C₂H₆; and in this step the radical R takes a hydrogen from the grafted group's Et", "what_changes": "the radical R", "here": "OH"}], "method": {"slab": "The slab was cut from the bulk crystal, with two sheets of tetrahedra. Its lowest layers are held at the bulk's places, and their cut bonds are capped with H. Its top was annealed with the learned potential PET-MAD-S 1.6, and r²SCAN+rVV10 then chose among several forms. The cell has r²SCAN+rVV10's own lattice constants. For this record DFT relaxed all but the 40 held atoms of the slab's 126 (AlSi₃₂C₄H₂₅O₆₄), in a periodic cell of 12.86 by 12.86 Å at 99° (1.63 nm²) that is 25 Å high. Any DFT that went into making the slab beforehand, as for its lattice constants, was done in our DFT code, another plane-wave PAW code.", "dft": "Plane-wave PAW DFT in VASP 6.6.1, with a cutoff of 500 eV, the Γ point alone, Gaussian smearing of 0.01 eV and a dipole correction. Each gas is one molecule in a box, at the same cutoff. The PAW datasets are VASP's Al, C_GW_new, H_GW, O_GW_new and Si, whose projectors are applied in real space on slabs. Structures were converged on r²SCAN+rVV10's own forces, to 0.03 eV/Å unless a doubt says otherwise, by our optimiser, in which a learned potential only chooses the next point. Each energy is then a single point from a fresh start, with its total moment held at a whole number. Where a closed shell on a slab had orbitals that polarise easily, or a narrow gap, a start with opposed moments was tried too, and a triplet if that won, if the gap was narrow or, in r²SCAN+rVV10, if one atom had filled and empty levels close together. A molecule with a small gap was tried at other total moments. Other methods began from r²SCAN+rVV10's moments, and on a slab kept an open shell's total. The lowest state is given, and that search can miss a lower one. The values in HSE06-D3(BJ), rev-vdW-DF2 and RPBE are such single points on r²SCAN+rVV10's structures, and not those methods' own minima or saddles. RPBE has no dispersion term, so can put a state that dispersion binds, as it does a large adsorbed molecule, far too high. Short launches in RPBE start each run, seed its spins, and print the charges of r²SCAN+rVV10's orbitals, which they then hold still. Their energies and forces, of which VASP can warn, aren't used.", "search": "The radical was set down by rule at the 2 most open sites, and the path was sought in DFT from there, with no wider search. Another path, or another reaction altogether, may exist.", "zero_point_terms": "They are harmonic, from the vibrations of 9 atoms at and around the reacting bonds, with all the others held. Each is for r²SCAN+rVV10's own states, and needn't suit a method whose value is between others. DFT's are from central differences of 0.03 Å, which soften the turning of an X–H, so that a free H₂'s or HF's reads up to about 200i cm⁻¹. "}, "known_errors": ["This sort of step hasn't been checked against measurements. Where 17 of our saddles' energies from the gas were set against experiments, mostly for small molecules on silicon and metals, r²SCAN+rVV10 was off by 0.38 eV on average (70% of their mean size), and too low in 16. On the same structures the error was 0.30 eV (55%) in rev-vdW-DF2, 0.28 eV (51%) in RPBE. These checks, and any counts of repeated searches, are from calculations in our DFT code, another code. On our DFT code's structures for 81 cases, VASP's barriers and energies differed from that code's by a mean 0.016 eV in r²SCAN+rVV10 (1.4% of their mean size), by 0.009 eV or less in HSE06-D3(BJ) and RPBE (under 1%), and by 0.031 eV in rev-vdW-DF2 (3%). In the 38 quickest of 64 cases that were repeated whole, r²SCAN+rVV10's values differed by a median 0.013 eV (1%). But three of those searches ended with another path or site, and had values up to fourfold, or 1.5 eV, apart.", "In our DFT code, a finer k-mesh moved barriers and reaction energies by under 0.01 eV on average (under 1%), and by 0.17 eV at most.", "Energies are electronic ones, extrapolated to no smearing, with no zero-point, thermal or entropy terms and no spin–orbit coupling. They hold for this slab and coverage, and the slab's size wasn't varied for this case."], "reacting_bonds": {"site_and_mechanism": "from a CH₃ bonded to one C", "bonds_to_form": ["O127–H116"], "bonds_to_break": ["C113–H116"]}, "outcome": "No barrier was found along this path. DFT followed it downhill to the reacted state. It starts 0.10 eV below the reactants apart, with the gas's nearest atom 2.2 Å from one of the surface's. The path's largest rise is from the path's end to the products apart.", "values": [{"quantity": "barrier from the path's start to its end", "definition": "No saddle was found, in r²SCAN+rVV10. The other methods didn't test that.", "eV": {"r²SCAN+rVV10": 0.0}}, {"quantity": "largest rise", "definition": "Each method's own largest rise from one state to a later one, between the reactants and the products, among the states that it calculated. In r²SCAN+rVV10 it's from the path's end to the products apart.", "eV": {"r²SCAN+rVV10": 0.48, "HSE06-D3(BJ)": 0.44, "rev-vdW-DF2": 0.47, "RPBE": 0.23}, "agreement": "The slab's 3 methods with dispersion span 0.04 eV, or 8% of r²SCAN+rVV10's value.", "zero_point_term_to_add_eV": {"r²SCAN+rVV10": -0.12}}, {"quantity": "reaction energy", "definition": "The energy of the products apart less that of the reactants apart. It's negative where the step releases energy. The surface after was relaxed from this path's end, and may not be in its lowest form.", "eV": {"r²SCAN+rVV10": -1.01, "HSE06-D3(BJ)": -0.95, "rev-vdW-DF2": -1.1, "RPBE": -1.01}, "agreement": "The slab's 3 methods with dispersion agree on the sign, and span 0.15 eV, or 15% of r²SCAN+rVV10's value. RPBE, without dispersion, has the same sign as r²SCAN+rVV10.", "zero_point_term_to_add_eV": {"r²SCAN+rVV10": -0.05}}, {"quantity": "reaction energy before anything leaves", "definition": "The energy of the path's end less that of the reactants apart.", "eV": {"r²SCAN+rVV10": -1.49, "HSE06-D3(BJ)": -1.39, "rev-vdW-DF2": -1.57, "RPBE": -1.25}, "agreement": "The slab's 3 methods with dispersion agree on the sign, and span 0.18 eV, or 12% of r²SCAN+rVV10's value. RPBE, without dispersion, has the same sign as r²SCAN+rVV10.", "zero_point_term_to_add_eV": {"r²SCAN+rVV10": 0.07}}, {"quantity": "desorption energy of what leaves", "definition": "The energy of the products apart less that of the path's end. It includes the surface's relaxation afterwards, and no barrier to it was searched for.", "eV": {"r²SCAN+rVV10": 0.48, "HSE06-D3(BJ)": 0.44, "rev-vdW-DF2": 0.47, "RPBE": 0.23}, "agreement": "The slab's 3 methods with dispersion agree on the sign, and span 0.04 eV, or 8% of r²SCAN+rVV10's value. RPBE, without dispersion, has the same sign as r²SCAN+rVV10.", "zero_point_term_to_add_eV": {"r²SCAN+rVV10": -0.12}}], "notes": ["A separate search over sites and conformers found no product of this equation alone that lies more than 0.05 eV below this path's.", "HSE06-D3(BJ)'s exact exchange is on VASP's coarser grid (PRECFOCK = Fast). "], "states": {"about": "All of these are r²SCAN+rVV10's, unless a key names another method. An atom's number is its place in the cell, and a bonded neighbour is any atom within about 1.3 times the sum of the covalent radii, which at a saddle can be a mere contact. Energies count from the surface before the step, with any arriving gas far away. Stiff vibrations are the harmonic ones above 1300 cm⁻¹, of the atoms around the reacting bonds alone. An atom's moment is that within its Voronoi cell. A slab's gap and edges are those of the whole thin slab at its k-points, surface states and underside included, so they aren't the material's own. Where a molecule has no bound empty level, its LUMO is a state of its box. The dipole is the whole cell's, and is positive where its positive end is on top. Bader's charges are from VASP's smooth valence density, in basins that critic2 found, and in tests lay up to 0.23 e from those of our DFT code (about 6% of Si's, and 10% of H's). ", "in_order": [{"state": "the surface before the step", "is": "a minimum", "lengths_Å": {"C113–H116": 1.09}, "bonded_neighbours_Å": {"C113": "H117 1.09, H116 1.09, H115 1.09, C114 1.54", "H116": "C113 1.09"}, "bader_charges_e": {"C113": 0.1, "H116": -0.01}, "gap_eV": {"r²SCAN+rVV10": 4.27, "HSE06-D3(BJ)": 5.11}, "band_edges_from_the_vacuum_eV": {"r²SCAN+rVV10": {"highest_filled": -5.91, "lowest_empty": -1.64}, "HSE06-D3(BJ)": {"highest_filled": -6.53, "lowest_empty": -1.42}}, "dipole_e_Å": -0.14}, {"state": "the arriving gas", "is": "a molecule of HO", "stiff_vibrations_per_cm": [3693], "bonded_neighbours_Å": {"O127": "H128 0.97"}, "bader_charges_e": {"O127": -0.61}, "moments_muB": {"molecule": 1.0, "O127": 0.95}, "homo_lumo_gap_eV": {"r²SCAN+rVV10": 2.33, "HSE06-D3(BJ)": 4.09}}, {"state": "the path's start", "is": "no minimum, but the point from which DFT's free relaxation began, as a rule placed it", "energy_eV": -0.1, "lengths_Å": {"O127–H116": 2.16, "C113–H116": 1.11}}, {"state": "the path's end", "is": "a minimum", "energy_eV": -1.49, "lengths_Å": {"O127–H116": 0.98, "C113–H116": 2.17}, "bonded_neighbours_Å": {"C113": "H117 1.08, H115 1.09, C114 1.46", "H116": "O127 0.98", "O127": "H128 0.96, H116 0.98"}, "bader_charges_e": {"C113": -0.17, "H116": 0.64, "O127": -1.28}, "moments_muB": {"cell": 1.0, "C113": 0.56}, "gap_eV": {"r²SCAN+rVV10": 2.3, "HSE06-D3(BJ)": 2.94}, "dipole_e_Å": -0.14}, {"state": "the surface after the step", "is": "a minimum", "stiff_vibrations_per_cm": [1443, 1464, 2951, 3018, 3134, 3235], "bonded_neighbours_Å": {"C113": "H117 1.08, H115 1.08, C114 1.47"}, "bader_charges_e": {"C113": -0.17}, "moments_muB": {"cell": 1.0, "C113": 0.65}, "gap_eV": {"r²SCAN+rVV10": 2.43, "HSE06-D3(BJ)": 3.16}, "band_edges_from_the_vacuum_eV": {"r²SCAN+rVV10": {"highest_filled": -4.16, "lowest_empty": -1.73}, "HSE06-D3(BJ)": {"highest_filled": -4.66, "lowest_empty": -1.5}}, "dipole_e_Å": -0.22}, {"state": "the leaving gas", "is": "a molecule of H₂O", "lengths_Å": {"O127–H116": 0.96}, "stiff_vibrations_per_cm": [1637, 3781, 3885], "bonded_neighbours_Å": {"H116": "O127 0.96", "O127": "H128 0.96, H116 0.96"}, "bader_charges_e": {"H116": 0.62, "O127": -1.24}, "homo_lumo_gap_eV": {"r²SCAN+rVV10": 7.2, "HSE06-D3(BJ)": 7.96}}]}, "structures": {"about": "Positions in Å of the reacting groups and the atoms that hold them, with the vacuum along +z. The slab is periodic in its plane, so two bonded atoms may be printed a cell apart. The minima and saddles are r²SCAN+rVV10's.", "the path's start": "C113 4.14 13.39 16.95; C114 3.05 13.35 15.87; H115 5.13 13.15 16.54; H116 4.23 14.39 17.41; H117 3.94 12.68 17.76; O127 4.66 16.28 18.36; H128 4.74 16.17 19.33", "the path's end": "C113 3.96 13.55 16.78; C114 2.93 13.19 15.81; H115 4.97 13.79 16.46; H116 2.85 15.41 16.57; H117 3.84 13.30 17.83; O127 2.18 16.06 16.30; H128 2.67 16.85 16.06"}, "run_times": ["search for the lowest product with the learned potential PET-MAD and D3(BJ), 2 runs (128 to 134 atoms): 339 to 576 s each on 16 vCPUs (AMD EPYC).", "first guesses at the step's saddles with the learned potential PET-MAD and D3(BJ) (134 atoms): 420 s on 16 vCPUs (AMD EPYC).", "relaxations with a learned potential, and not DFT (126 atoms): 60 s on one shared H100.", "checks of the proposed structures with the learned potential PET-MAD and D3(BJ) (134 atoms): 118 s on 8 vCPUs (Intel Xeon).", "r²SCAN+rVV10 relaxation in VASP, with the learned potential PET-MAD choosing the steps (112 atoms): 765 s on 16 vCPUs (AMD EPYC).", "r²SCAN+rVV10 single point in VASP, after a rough start in RPBE, 13 runs (112 to 128 atoms): 261 to 1,885 s each on 32 vCPUs (AMD EPYC, Intel Xeon).", "r²SCAN+rVV10 relaxation of a molecule in VASP, with the learned potential PET-MAD choosing the steps, 4 runs (2 to 22 atoms): 121 to 2,821 s each on 8 vCPUs (AMD EPYC, Intel Xeon).", "r²SCAN+rVV10 single point of a molecule in VASP, after a rough start in RPBE, 3 runs (2 to 22 atoms): 86 to 206 s each on 8 vCPUs (AMD EPYC, Intel Xeon).", "r²SCAN+rVV10 relaxation in VASP, with the learned potential PET-MAD choosing the steps, 10 runs (125 to 126 atoms): 343 to 5,342 s each on 32 vCPUs (AMD EPYC, Intel Xeon).", "r²SCAN+rVV10 search for saddles and their ends in VASP, with the learned potential PET-MAD choosing the steps (128 atoms): 45,698 s on 32 vCPUs (AMD EPYC).", "rev-vdW-DF2 single point of a molecule in VASP, after a rough start in RPBE, 2 runs (2 to 3 atoms): 37 to 171 s each on 8 vCPUs (AMD EPYC, Intel Xeon).", "RPBE single point of a molecule in VASP, after a rough start in RPBE, 2 runs (2 to 3 atoms): 22 to 95 s each on 8 vCPUs (AMD EPYC, Intel Xeon).", "HSE06-D3(BJ) single point of a molecule in VASP, after a rough start in RPBE, 2 runs (2 to 3 atoms): 28 to 84 s each on 8 vCPUs (AMD EPYC, Intel Xeon).", "rev-vdW-DF2 single point in VASP, after a rough start in RPBE, 3 runs (125 to 128 atoms): 211 to 421 s each on 16 vCPUs (AMD EPYC, Intel Xeon).", "RPBE single point in VASP, after a rough start in RPBE, 3 runs (125 to 128 atoms): 461 to 667 s each on 16 vCPUs (AMD EPYC).", "HSE06-D3(BJ) single point in VASP, after a rough start in RPBE, 3 runs (125 to 128 atoms): 620 to 1,306 s each on 32 vCPUs (AMD EPYC).", "r²SCAN+rVV10 force constants by finite differences in VASP, 3 runs (125 to 128 atoms): 3,039 to 8,855 s each on 32 vCPUs (AMD EPYC, Intel Xeon).", "r²SCAN+rVV10 force constants by finite differences in VASP, 2 runs (2 to 3 atoms): 396 to 963 s each on 8 vCPUs (Intel Xeon)."]}